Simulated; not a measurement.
{"formula": "ZrCoIr2", "space_group": "P4/mmm", "property": "relaxed structure and formation energy", "method": {"name": "r²SCAN", "program": "dft", "known_error": "On magnetic metals in our tests, it missed measured formation enthalpies by 0.08 eV per atom and volumes by 2% on average. Its competing phases and elements may have used any of our builds. Put on one zero, their energies agreed within 0.13 meV per atom in nine of ten, but about one magnetic run in fifty ended in another state."}, "notes": ["A learned potential took the relaxation's first steps, and DFT finished it. No distortion of lower symmetry was looked for, except any that an order of spins or orbitals brings, so the crystal may be unstable against one.", "The values with spin–orbit coupling rest on a further run, with no atom moved and the spins started along c. All the others leave it out.", "The hull is built from a list of measured and predicted phases of these elements, in the same method. Most of those were relaxed by a learned potential and then loosely by DFT, which in a few left the potential's cell as it was.", "In our tests the cohesive energies of 22 transition metals missed by 0.4 eV per atom on average, and a compound carries its elements' errors in proportion.", "The states at the Fermi level are averaged over about 0.1 eV.", "The formation energy is relative to ω-Zr (lower in r²SCAN than its usual form), ferromagnetic fcc Co (lower in r²SCAN than its usual form) and fcc Ir.", "Our list of phases has no other structure of this formula, so none was compared.", "r²SCAN puts the magnetic metals Cr, Fe and Co too low in energy beside many of their compounds, so one that has been made can seem unstable, most of all where that element is among its competing phases. In our tests, the formation energies of CoSb, Co₂P, Zr₂Co, HfCo₂, FeGe, FeSi and Cr₃Si lay about 0.1 to 0.2 eV per atom above measured ones, but those of Pt's alloys with Cr or Fe (CrPt₃, FePt, FePt₃ and Fe₃Pt) lay about as far below.", "r²SCAN can give a metal moments that are too large, or that the real one lacks, and can choose the wrong order."], "structure": {"cell": {"a": 3.978, "c": 3.774}, "sites": [["Zr", "1a", 0, 0, 0], ["Co", "1c", 0.5, 0.5, 0], ["Ir", "2e", 0, 0.5, 0.5]], "relaxed_in": "r²SCAN", "before_relaxation": {"source": "a calculated one from the Alexandria database", "space_group": "P4/mmm", "cell": {"a": 3.923, "c": 3.895}, "sites": [["Zr", "1a", 0, 0, 0], ["Co", "1c", 0.5, 0.5, 0], ["Ir", "2e", 0, 0.5, 0.5]]}}, "values": {"formation_energy_eV_per_atom": -0.578, "energy_above_hull_meV_per_atom": 68, "cohesive_energy_eV_per_atom": 6.74, "band_gap_eV": 0.0, "states_at_fermi_level_per_eV_per_atom": 0.64, "unenhanced_sommerfeld_coefficient_mJ_per_K2_per_mol_of_atoms": 1.5, "density_g_per_cm3": 14.87, "volume_Å3_per_atom": 14.93, "magnetic_order": "antiferromagnetic", "kind_of_order_is_decided_in_this_method": true, "net_moment_μB_per_formula_unit": 0.0, "formation_energy_with_spin_orbit_eV_per_atom": -0.572, "band_gap_with_spin_orbit_eV": 0.0, "states_at_fermi_level_with_spin_orbit_per_eV_per_atom": 0.64, "dimensions_of_bonding": 3, "is_polar": false, "nearest_neighbours_Å": {"Co–Ir": 2.74, "Zr–Ir": 2.74}, "neighbours": {"Zr": "8 Ir at 2.74 Å and 4 Co at 2.81 Å [cuboctahedron]", "Co": "8 Ir at 2.74 Å and 4 Zr at 2.81 Å [cuboctahedron]", "Ir": "4 Zr at 2.74 Å, 4 Co at 2.74 Å and 4 Ir at 2.81 Å [cuboctahedron]"}, "shortest_distances_of_other_pairs_Å": {"Zr–Zr": 3.77, "Co–Co": 3.77}, "lowest_mixture_of_other_formulas": [{"formula": "ZrIr2", "space_group": "I4_1/amd", "share_of_atoms": 0.75, "formation_energy_eV_per_atom": -0.863, "structure_is_from": "Alexandria"}, {"formula": "Co", "share_of_atoms": 0.25}], "energy_above_that_mixture_meV_per_atom": 68}, "run_times": {"relaxation_and_ground_state": ["The learned potential PET-OMat, first guess at the structure, which DFT may not use (4 atoms): 8 s on 4 vCPUs (AMD EPYC).", "r²SCAN single point, 11 runs: from 7 s (4 atoms, 588 k-points, light settings) to 25 s (8 atoms, 384 k-points, spin-polarised, light settings) on 4 vCPUs (Intel Xeon), summing to 2.8 min.", "r²SCAN single point, 3 runs (spin-polarised): from 10 s (16 atoms, 160 k-points, light settings) to 58 s (8 atoms, 1,764 k-points) on 16 vCPUs, summing to 86 s.", "r²SCAN relaxation (4 atoms, 640 k-points, spin-polarised, 7 steps): 45 s on 4 vCPUs (Intel Xeon).", "r²SCAN relaxation, 4 runs (spin-polarised): from 15 s (8 atoms, 300 k-points, 5 steps) to 24 s (8 atoms, 320 k-points, 6 steps) on 16 vCPUs, summing to 79 s.", "r²SCAN relaxation, 2 runs (8 atoms, spin-polarised, 5 steps): 3.0 min (300 k-points) and 3.5 min (320 k-points) on 16 vCPUs (Intel Xeon).", "r²SCAN single point, 4 runs (8 atoms, spin-polarised): from 73 s to 1.7 min (both of those: 770 k-points) on 16 vCPUs (Intel Xeon), summing to 5.7 min.", "r²SCAN single point with band energies (8 atoms, 1,764 k-points, bands at 194 k-points, spin-polarised): 13 s on 16 vCPUs (AMD EPYC).", "r²SCAN single point with density of states (8 atoms, 200 k-points, 1,600-point k-mesh for the density of states, spin-polarised): 10 s on 16 vCPUs (Intel Xeon).", "r²SCAN+SOC single point with density of states (8 atoms, 200 k-points, 1,600-point k-mesh for the density of states): 31 s on 16 vCPUs (Intel Xeon).", "Together these used 4.5 vCPU-hours."]}}